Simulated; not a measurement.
{"formula": "RbK2Au3As2", "space_group": "R-3m", "property": "electric field gradients and quadrupole couplings", "method": {"name": "r²SCAN+rVV10", "program": "dft", "known_error": "These runs use's own PAW data, which differ from the ground state's."}, "notes": ["The gradients are for atoms at rest. Vzz is the tensor's principal value of largest size. A coupling is the size of eQVzz/h, for the isotope's tabulated quadrupole moment Q (Stone, IAEA, INDC(NDS)-0833, 2021).", "Spin–orbit coupling is left out, which can move the gradients at and beside Au. In our tests it moved some heavy elements' by next to nothing, and Bi's in Bi₂Se₃ by over half.", "The remaining notes are on the crystal's structure and ground state.", "The gap in r²SCAN+rVV10 is typically 20 to 30% too narrow, by our tests.", "With spin–orbit coupling a gap in r²SCAN+rVV10 is usually too narrow, so it needn't be nearer the real one than the gap without."], "structure": {"cell": {"a": 6.089, "c": 20.375}, "sites": [["Rb", "3a", 0, 0, 0], ["K", "6c", 0, 0, 0.4154], ["Au", "9d", 0.5, 0, 0.5], ["As", "6c", 0, 0, 0.2547]], "relaxed_in": "r²SCAN+rVV10", "starting_structure": "a calculated one, made by putting other elements into a structure from the Materials Project or the Crystallography Open Database and relaxing it with the learned potential PET-OMat"}, "values": {"sites": {"Rb": {"Vzz_1e21_V_per_m2": -2.91, "asymmetry": 0.0, "isotope": "87Rb", "quadrupole_coupling_size_MHz": 9.38, "highest_NQR_line_MHz": 4.69}, "K": {"Vzz_1e21_V_per_m2": 0.82, "asymmetry": 0.0, "isotope": "39K", "quadrupole_coupling_size_MHz": 1.19, "highest_NQR_line_MHz": 0.597}, "Au": {"Vzz_1e21_V_per_m2": -44.5, "asymmetry": 0.15, "Vzz_axis": "towards a neighbouring As", "isotope": "197Au", "quadrupole_coupling_size_MHz": 589, "highest_NQR_line_MHz": 296}, "As": {"Vzz_1e21_V_per_m2": 0.94, "asymmetry": 0.0, "isotope": "75As", "quadrupole_coupling_size_MHz": 7.06, "highest_NQR_line_MHz": 3.53}}}, "ground_state": {"method": "r²SCAN+rVV10", "program": "dft", "energy_above_hull_meV_per_atom": 0, "magnetic_order": "none"}, "notes_on_the_results": {"notes": ["By Löwdin's projections in the DFT code, Au's d orbitals hold 9.75 electrons, and dxy + dx²−y² − (dxz + dyz)/2 − dz² is +0.16, with z along the axis of Vzz. These counts move charge from anions to cations, so they compare only between sites with like neighbours, and to about 0.03 electron. A positive imbalance makes Vzz more positive, but uneven p orbitals, which aren't counted, often outweigh it.", "The gradient at Au is less sure than the known error says. Those of linear gold(I) were 11 to 38% too small, and those of square-planar gold(III) up to 1.9 mm/s off, most of all where the measured one is near zero."]}, "run_times": {"this_property": ["r²SCAN+rVV10 single point with electric field gradients (8 atoms, 196 k-points): 21 s on 4 vCPUs (Intel Xeon).", "r²SCAN+rVV10 single point (8 atoms, 196 k-points): 40 s on 4 vCPUs (Intel Xeon).", "Together these used 4.1 vCPU-minutes."]}}